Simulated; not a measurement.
{"material": "amorphous Al₂Sn₂O₇ on monolayer WSe₂", "family": "amorphous insulators on monolayer channels", "design": {"channel": "WSe2", "host": "Sn", "guest": "Al", "share": 0.5, "nitrogen": 0}, "what": "one periodic stack of amorphous Al₂Sn₂O₇ and monolayer WSe₂, with two interfaces", "formula": "Al24Sn24W12H8O88Se24", "method": "A stack is periodic, with one perfect trigonal prismatic sheet of 12 formula units between the two faces of a film of the insulator. The film was melted and quenched alone by the learned potential PET-MAD, with every mass set to 25 u, and four hydrogens on each face, which extra anions balance (two H₂O in an oxide). Restraints kept it within 21 Å, the anions apart, and each hydrogen on an anion near its face. That potential, with D3's dispersion, laid the sheet on the film and set the stack's height. Then r²SCAN+rVV10 relaxed its atoms for up to about eight steps at Γ, and r²SCAN at one other k-point lined up the sheet and the film's middle by the potentials at their atoms. The insulator's edges are medians over 6 cells of the glass alone, which PET-MAD quenched and r²SCAN relaxed. They are from PBE0 with 1/ε∞ of exact exchange, in one snapshot of PET-MAD's zero-point and 300 K vibrations. The sheet is cut from the 2H crystal, as r²SCAN+rVV10 relaxes that. Its edges are the free sheet's in HSE06, each moved as spin–orbit coupling moves r²SCAN's. The code is our DFT code, but for the crystal, the spin–orbit shifts and the glass's ε∞, which are VASP's.", "check_against_measurements": {"summary": "This method failed its check, against 20 barriers for holes by photoemission on MoS₂ and WS₂ of one or more layers. A change of insulator was 1.31 eV off (root mean square), where 0.5 was allowed and predicting no change gives 1.28. The values were 1.0 eV off, and the worst, one each of TiO₂ and ZnO, 2.5 eV. Three changes of channel on silica were 0.95 eV off, against 0.57. Six conduction edges by internal photoemission were from 0.4 eV too low to 1.4 eV too high. These figures are from before hydrogen was tethered to the anions in the melt. The channel's gap, which the barrier for electrons subtracts, is unchecked, as are the density, the permittivity and the bonds.", "properties": {}}, "caveats": ["The barriers rest on the dipoles of the film's faces, which the potential and the assumed amount of hydrogen set, and the standard errors leave that out. The potential feels no long-range field, and nothing keeps a film unpolarised. So a stack's barriers are for the film's middle, between faces whose own can differ by 2 eV. An insulator that is grown on a sheet may meet it quite differently, and its screening of the sheet's gap isn't included.", "A stack has a gap if r²SCAN gives it over 0.3 eV at its one k-point. The others are averaged in, and the mean is unsound if they are the majority.", "By our own rule, a cell is partly crystallised if its cations' strongest Bragg peak is over half a perfect crystal's. Glassy ones have 0.15 to 0.4 of it, and some lie between.", "The hybrid's gaps of these glasses can miss those of real films by about 2 eV either way. Silica's is 9.9 eV against a measured 8.9 (Afanas'ev and Stesmans, 2000).", "The quick quench leaves defects in some films, such as molecules of water, or silicon with under four anions."], "this_stack": {"electron_barrier_ev": -1.114, "hole_barrier_ev": 3.689, "r2scan_gap_at_one_k_point_ev": 0.535}, "mean_of_all_stacks": {"electron_barrier_ev": -1.092, "hole_barrier_ev": 3.667, "percent_with_a_gap": 81.25}, "partly_crystallised": false, "strongest_bragg_peak_of_the_cations": 0.176, "closest_pair_across_without_hydrogen": {"atoms": "Se–O", "angstrom": 2.97}, "hydrogens_on_no_anion": 0, "quench_ps": 15.6, "structure_from_learned_potential": {"lattice_angstrom": [[11.424, 0.0, 0.0], [-5.712, 9.894, 0.0], [0.0, 0.0, 25.258]], "sites_fractional": [["W", 0.1635, 0.6804, 0.0539], ["Se", 0.8305, 0.3475, 0.9879], ["Se", 0.8302, 0.3467, 0.1199], ["W", 0.3309, 0.0142, 0.0535], ["Se", 0.9964, 0.6798, 0.9883], ["Se", 0.9968, 0.6803, 0.1198], ["W", 0.1643, 0.1814, 0.0528], ["Se", 0.8307, 0.8473, 0.9894], ["Se", 0.8302, 0.8478, 0.1199], ["W", 0.3302, 0.5136, 0.0538], ["Se", 0.9962, 0.181, 0.9876], ["Se", 0.9966, 0.1812, 0.1183], ["W", 0.4967, 0.847, 0.054], ["Se", 0.1642, 0.5144, 0.9878], ["Se", 0.1637, 0.5142, 0.1198], ["W", 0.4962, 0.3465, 0.0543], ["Se", 0.1635, 0.013, 0.9876], ["Se", 0.1647, 0.0153, 0.1184], ["W", 0.6624, 0.6791, 0.0546], ["Se", 0.3312, 0.3478, 0.9875], ["Se", 0.3292, 0.3464, 0.1197], ["W", 0.8291, 0.0141, 0.0537], ["Se", 0.4975, 0.6803, 0.9882], ["Se", 0.4962, 0.6803, 0.1199], ["W", 0.6636, 0.181, 0.0538], ["Se", 0.3305, 0.8468, 0.9879], ["Se", 0.3302, 0.8479, 0.1197], ["W", 0.8298, 0.5131, 0.0543], ["Se", 0.4971, 0.1808, 0.9879], ["Se", 0.4966, 0.1804, 0.1196], ["W", 0.9975, 0.8467, 0.0542], ["Se", 0.6627, 0.5115, 0.9894], ["Se", 0.6631, 0.5134, 0.1203], ["W", 0.9971, 0.3486, 0.0535], ["Se", 0.6628, 0.0137, 0.9879], ["Se", 0.6632, 0.0142, 0.1195], ["O", 0.2165, 0.1541, 0.5922], ["Sn", 0.6988, 0.7964, 0.2854], ["O", 0.2175, 0.2368, 0.3603], ["O", 0.4932, 0.4157, 0.8521], ["Al", 0.6749, 0.1646, 0.7311], ["O", 0.527, 0.7629, 0.5271], ["Al", 0.0439, 0.7436, 0.6717], ["O", 0.7621, 0.3535, 0.5487], ["O", 0.1034, 0.3351, 0.6304], ["Sn", 0.4739, 0.2303, 0.6918], ["O", 0.5539, 0.0861, 0.2311], ["O", 0.8205, 0.0994, 0.5081], ["O", 0.1413, 0.8785, 0.6239], ["O", 0.452, 0.023, 0.3273], ["Al", 0.1034, 0.4961, 0.6303], ["Al", 0.8479, 0.4559, 0.6987], ["Sn", 0.1411, 0.0233, 0.3881], ["O", 0.4672, 0.14, 0.6151], ["Sn", 0.4218, 0.2978, 0.5793], ["Al", 0.498, 0.4858, 0.7845], ["O", 0.3329, 0.8457, 0.5406], ["Sn", 0.3793, 0.5735, 0.2857], ["Sn", 0.2268, 0.2233, 0.2827], ["Sn", 0.7152, 0.3554, 0.3912], ["O", 0.9604, 0.3417, 0.8604], ["O", 0.1133, 0.0991, 0.4522], ["O", 0.3395, 0.4214, 0.556], ["O", 0.8866, 0.6741, 0.5448], ["Al", 0.7038, 0.0201, 0.3938], ["O", 0.0935, 0.675, 0.4892], ["Al", 0.7156, 0.7597, 0.7684], ["O", 0.2642, 0.1633, 0.6996], ["O", 0.118, 0.8597, 0.2209], ["Sn", 0.1151, 0.5072, 0.4698], ["Sn", 0.0989, 0.6557, 0.7899], ["Sn", 0.8187, 0.6238, 0.8337], ["Al", 0.4114, 0.7975, 0.4863], ["Al", 0.3146, 0.7436, 0.6953], ["O", 0.2368, 0.3963, 0.2612], ["O", 0.0774, 0.1008, 0.2297], ["O", 0.6757, 0.9626, 0.5967], ["O", 0.3272, 0.6145, 0.4707], ["O", 0.4957, 0.3804, 0.6466], ["O", 0.5884, 0.4161, 0.3648], ["O", 0.6458, 0.8945, 0.4439], ["Sn", 0.9842, 0.1836, 0.4594], ["O", 0.6851, 0.8893, 0.8024], ["O", 0.2474, 0.5673, 0.6835], ["O", 0.4901, 0.0812, 0.736], ["O", 0.123, 0.0931, 0.7923], ["Al", 0.1689, 0.1014, 0.5222], ["O", 0.6856, 0.5838, 0.7756], ["Sn", 0.7751, 0.8248, 0.4292], ["O", 0.8892, 0.8126, 0.7998], ["O", 0.3543, 0.1153, 0.4065], ["O", 0.4102, 0.8817, 0.4303], ["O", 0.8676, 0.8211, 0.2603], ["O", 0.1446, 0.3627, 0.4329], ["O", 0.9124, 0.9095, 0.6102], ["Sn", 0.7519, 0.5009, 0.5138], ["O", 0.084, 0.9193, 0.5263], ["Al", 0.5673, 0.5515, 0.3841], ["O", 0.0421, 0.8856, 0.7096], ["Sn", 0.5416, 0.21, 0.2826], ["Al", 0.1625, 0.3436, 0.5673], ["O", 0.499, 0.3277, 0.762], ["Sn", 0.1051, 0.0273, 0.6514], ["O", 0.3871, 0.224, 0.2582], ["O", 0.5207, 0.6535, 0.7886], ["O", 0.4064, 0.8142, 0.7545], ["O", 0.1555, 0.7247, 0.7158], ["O", 0.5581, 0.602, 0.2662], ["O", 0.9933, 0.6429, 0.8541], ["O", 0.7106, 0.8049, 0.7037], ["Al", 0.6859, 0.9289, 0.5231], ["O", 0.1831, 0.8691, 0.3833], ["Sn", 0.4877, 0.9793, 0.5923], ["Al", 0.5002, 0.7893, 0.8052], ["Al", 0.4343, 0.2531, 0.4513], ["Sn", 0.5625, 0.2823, 0.8274], ["O", 0.1238, 0.4707, 0.5491], ["O", 0.3264, 0.4059, 0.7621], ["O", 0.0832, 0.2004, 0.5277], ["Al", 0.8512, 0.3674, 0.8229], ["Al", 0.2211, 0.4738, 0.744], ["Sn", 0.4676, 0.5663, 0.5048], ["O", 0.8038, 0.862, 0.5086], ["O", 0.6862, 0.3061, 0.6976], ["O", 0.6089, 0.3049, 0.4617], ["O", 0.8822, 0.6104, 0.6774], ["O", 0.953, 0.8296, 0.4113], ["Sn", 0.0275, 0.6993, 0.4176], ["Al", 0.035, 0.9287, 0.2535], ["Sn", 0.3846, 0.9569, 0.8019], ["O", 0.4484, 0.8667, 0.8519], ["Sn", 0.1371, 0.7774, 0.5578], ["O", 0.4133, 0.8574, 0.6494], ["O", 0.627, 0.8674, 0.2307], ["O", 0.125, 0.0197, 0.3102], ["O", 0.4082, 0.3945, 0.4431], ["O", 0.3644, 0.7362, 0.2846], ["O", 0.1804, 0.8682, 0.801], ["O", 0.7856, 0.1239, 0.6979], ["Al", 0.9764, 0.2521, 0.6833], ["O", 0.8293, 0.532, 0.4358], ["O", 0.1987, 0.5602, 0.7969], ["O", 0.9105, 0.484, 0.7682], ["O", 0.098, 0.6452, 0.6161], ["O", 0.7207, 0.294, 0.3188], ["O", 0.9801, 0.0955, 0.6755], ["Sn", 0.7312, 0.2113, 0.4966], ["Al", 0.2835, 0.3824, 0.3991], ["O", 0.8763, 0.0446, 0.401], ["O", 0.9547, 0.3997, 0.6719], ["Sn", 0.5223, 0.9279, 0.2751], ["O", 0.6463, 0.4168, 0.2444], ["Sn", 0.7865, 0.9557, 0.657], ["Al", 0.0606, 0.926, 0.7782], ["O", 0.924, 0.3329, 0.4642], ["O", 0.6964, 0.1649, 0.4148], ["O", 0.6236, 0.6279, 0.4494], ["Al", 0.1989, 0.2297, 0.7512], ["O", 0.0802, 0.5669, 0.397], ["O", 0.6933, 0.7196, 0.3588], ["O", 0.5759, 0.0282, 0.5204], ["O", 0.7043, 0.6504, 0.8863], ["O", 0.0891, 0.3027, 0.7381], ["O", 0.574, 0.4738, 0.537], ["O", 0.7426, 0.4192, 0.8565], ["O", 0.7056, 0.2187, 0.7984], ["O", 0.6582, 0.9403, 0.331], ["Al", 0.9115, 0.8377, 0.5497], ["O", 0.4018, 0.5246, 0.3611], ["Al", 0.365, 0.9664, 0.3889], ["O", 0.3527, 0.1848, 0.5117], ["O", 0.4222, 0.1086, 0.8508], ["H", 0.6037, 0.4723, 0.2521], ["H", 0.7331, 0.4615, 0.2619], ["H", 0.0566, 0.1343, 0.1979], ["H", 0.2106, 0.8915, 0.23], ["H", 0.7532, 0.713, 0.9144], ["H", 0.5503, 0.486, 0.8773], ["H", 0.747, 0.974, 0.8175], ["H", 0.0538, 0.3896, 0.8496]]}, "structure_after_r2scan": {"lattice_angstrom": [[11.424, 0.0, 0.0], [-5.712, 9.894, 0.0], [0.0, 0.0, 25.258]], "sites_fractional": [["W", 0.0713, 0.6374, 0.0534], ["Se", 0.7374, 0.3032, 0.9875], ["Se", 0.7374, 0.3032, 0.1197], ["W", 0.2382, 0.9704, 0.0526], ["Se", 0.9048, 0.6359, 0.9874], ["Se", 0.9045, 0.6374, 0.1198], ["W", 0.0699, 0.1371, 0.0525], ["Se", 0.7363, 0.806, 0.9885], ["Se", 0.7375, 0.8035, 0.1195], ["W", 0.2377, 0.4715, 0.053], ["Se", 0.9029, 0.1372, 0.987], ["Se", 0.9044, 0.1376, 0.1197], ["W", 0.405, 0.8039, 0.0528], ["Se", 0.0707, 0.4709, 0.987], ["Se", 0.0714, 0.471, 0.1195], ["W", 0.4041, 0.3026, 0.0533], ["Se", 0.0702, 0.9697, 0.9865], ["Se", 0.0697, 0.9689, 0.1173], ["W", 0.5701, 0.6369, 0.0536], ["Se", 0.2379, 0.3042, 0.9868], ["Se", 0.238, 0.3047, 0.1183], ["W", 0.7369, 0.9715, 0.0541], ["Se", 0.4047, 0.6372, 0.9866], ["Se", 0.404, 0.6375, 0.1196], ["W", 0.5702, 0.1367, 0.0536], ["Se", 0.2378, 0.8033, 0.9865], ["Se", 0.2392, 0.8043, 0.1187], ["W", 0.7382, 0.4704, 0.0536], ["Se", 0.4049, 0.1375, 0.9868], ["Se", 0.4033, 0.1361, 0.1198], ["W", 0.903, 0.8022, 0.0528], ["Se", 0.5708, 0.4698, 0.988], ["Se", 0.5705, 0.4701, 0.1194], ["W", 0.9047, 0.3041, 0.0534], ["Se", 0.5715, 0.9715, 0.9869], ["Se", 0.5694, 0.97, 0.1196], ["O", 0.2361, 0.1609, 0.5928], ["Sn", 0.7223, 0.8151, 0.2825], ["O", 0.2513, 0.2511, 0.3605], ["O", 0.5163, 0.4209, 0.8528], ["Al", 0.7, 0.1742, 0.7315], ["O", 0.5448, 0.771, 0.5256], ["Al", 0.07, 0.7524, 0.6737], ["O", 0.785, 0.3636, 0.5478], ["O", 0.1154, 0.3536, 0.6273], ["Sn", 0.4983, 0.2363, 0.6917], ["O", 0.5782, 0.104, 0.2321], ["O", 0.8438, 0.1115, 0.5083], ["O", 0.1619, 0.8815, 0.6238], ["O", 0.4744, 0.0398, 0.3282], ["Al", 0.1273, 0.511, 0.6446], ["Al", 0.8685, 0.4682, 0.704], ["Sn", 0.1673, 0.0419, 0.3868], ["O", 0.4889, 0.1425, 0.6181], ["Sn", 0.4361, 0.3155, 0.5803], ["Al", 0.525, 0.4927, 0.7859], ["O", 0.3519, 0.852, 0.5416], ["Sn", 0.4032, 0.5904, 0.2848], ["Sn", 0.247, 0.2383, 0.282], ["Sn", 0.7397, 0.3692, 0.3923], ["O", 0.9842, 0.3428, 0.8579], ["O", 0.1334, 0.1089, 0.4522], ["O", 0.3569, 0.4387, 0.5575], ["O", 0.911, 0.6813, 0.5446], ["Al", 0.723, 0.032, 0.3933], ["O", 0.1213, 0.6927, 0.4854], ["Al", 0.7445, 0.7647, 0.7696], ["O", 0.2895, 0.1708, 0.6999], ["O", 0.1428, 0.873, 0.224], ["Sn", 0.1322, 0.5183, 0.4611], ["Sn", 0.1247, 0.6645, 0.7936], ["Sn", 0.8477, 0.6306, 0.8378], ["Al", 0.4272, 0.8043, 0.4858], ["Al", 0.3428, 0.7521, 0.6988], ["O", 0.2578, 0.4121, 0.2637], ["O", 0.1053, 0.1193, 0.2268], ["O", 0.6978, 0.9663, 0.5972], ["O", 0.3481, 0.6248, 0.466], ["O", 0.5174, 0.3887, 0.6476], ["O", 0.6115, 0.4295, 0.3658], ["O", 0.6684, 0.9074, 0.4438], ["Sn", 0.0062, 0.1965, 0.4584], ["O", 0.7141, 0.8873, 0.8091], ["O", 0.2751, 0.5744, 0.6892], ["O", 0.5156, 0.0876, 0.7365], ["O", 0.1501, 0.0998, 0.7936], ["Al", 0.1896, 0.1117, 0.5224], ["O", 0.7129, 0.5903, 0.7789], ["Sn", 0.7965, 0.8379, 0.4285], ["O", 0.9182, 0.8168, 0.8009], ["O", 0.3778, 0.129, 0.4088], ["O", 0.4291, 0.8934, 0.4311], ["O", 0.8889, 0.8403, 0.2551], ["O", 0.1593, 0.3716, 0.4254], ["O", 0.934, 0.9129, 0.6109], ["Sn", 0.7697, 0.509, 0.5129], ["O", 0.1061, 0.9292, 0.5268], ["Al", 0.5974, 0.5723, 0.3786], ["O", 0.0717, 0.8956, 0.7109], ["Sn", 0.5668, 0.228, 0.2833], ["Al", 0.1765, 0.3647, 0.5635], ["O", 0.5257, 0.3347, 0.7624], ["Sn", 0.1295, 0.0336, 0.6516], ["O", 0.4113, 0.242, 0.2612], ["O", 0.5453, 0.659, 0.7881], ["O", 0.4377, 0.8243, 0.7561], ["O", 0.1796, 0.7281, 0.7175], ["O", 0.5831, 0.6165, 0.2686], ["O", 0.0245, 0.6548, 0.8588], ["O", 0.7408, 0.8188, 0.7061], ["Al", 0.7062, 0.9382, 0.5228], ["O", 0.206, 0.8863, 0.3825], ["Sn", 0.5069, 0.9835, 0.5936], ["Al", 0.5293, 0.7959, 0.8072], ["Al", 0.4557, 0.2679, 0.4526], ["Sn", 0.5872, 0.2907, 0.8291], ["O", 0.1354, 0.4775, 0.536], ["O", 0.3517, 0.4105, 0.7658], ["O", 0.1074, 0.215, 0.527], ["Al", 0.8738, 0.3748, 0.8256], ["Al", 0.2473, 0.4788, 0.7493], ["Sn", 0.4857, 0.5757, 0.5017], ["O", 0.8236, 0.8694, 0.5088], ["O", 0.7107, 0.3159, 0.6981], ["O", 0.6311, 0.3227, 0.4626], ["O", 0.9081, 0.6209, 0.6794], ["O", 0.9747, 0.8447, 0.4116], ["Sn", 0.0489, 0.7174, 0.4161], ["Al", 0.0576, 0.9464, 0.2504], ["Sn", 0.414, 0.9652, 0.8037], ["O", 0.4764, 0.8737, 0.8533], ["Sn", 0.1535, 0.7778, 0.5575], ["O", 0.4334, 0.8535, 0.6484], ["O", 0.6367, 0.8752, 0.2297], ["O", 0.1333, 0.0355, 0.3102], ["O", 0.4206, 0.4035, 0.4469], ["O", 0.3862, 0.7512, 0.2882], ["O", 0.2095, 0.8764, 0.8016], ["O", 0.8102, 0.1323, 0.6979], ["Al", 0.9991, 0.2595, 0.6849], ["O", 0.8522, 0.548, 0.436], ["O", 0.2232, 0.5678, 0.8003], ["O", 0.9292, 0.5012, 0.7736], ["O", 0.1215, 0.6478, 0.6169], ["O", 0.7449, 0.3085, 0.3203], ["O", 0.006, 0.1066, 0.6726], ["Sn", 0.7509, 0.2197, 0.4961], ["Al", 0.3088, 0.3976, 0.3981], ["O", 0.8965, 0.0584, 0.4008], ["O", 0.9812, 0.4116, 0.6841], ["Sn", 0.5404, 0.9428, 0.2751], ["O", 0.6702, 0.4278, 0.2412], ["Sn", 0.8118, 0.9635, 0.6564], ["Al", 0.0886, 0.9333, 0.78], ["O", 0.9356, 0.3406, 0.4568], ["O", 0.7033, 0.1692, 0.4156], ["O", 0.6427, 0.6389, 0.4461], ["Al", 0.2266, 0.2359, 0.7525], ["O", 0.0937, 0.5821, 0.3914], ["O", 0.7233, 0.7405, 0.3566], ["O", 0.5987, 0.0369, 0.5224], ["O", 0.7403, 0.655, 0.8935], ["O", 0.1188, 0.3086, 0.7372], ["O", 0.5945, 0.4888, 0.5375], ["O", 0.7661, 0.4258, 0.8596], ["O", 0.731, 0.2292, 0.7985], ["O", 0.681, 0.9572, 0.3297], ["Al", 0.9335, 0.8455, 0.5492], ["O", 0.4282, 0.5389, 0.3606], ["Al", 0.3885, 0.9815, 0.3896], ["O", 0.375, 0.1999, 0.5134], ["O", 0.4485, 0.116, 0.8516], ["H", 0.631, 0.4863, 0.2485], ["H", 0.7642, 0.4783, 0.2516], ["H", 0.11, 0.1531, 0.1911], ["H", 0.2396, 0.9174, 0.2231], ["H", 0.7534, 0.7453, 0.8938], ["H", 0.5685, 0.4873, 0.88], ["H", 0.7785, 0.9764, 0.8211], ["H", 0.0801, 0.4025, 0.8552]]}, "definitions": "The barrier for holes is the channel's valence edge less the insulator's, and that for electrons is the insulator's conduction edge less the channel's. By our own rule, the glass's valence edge passes over one filled level for every 20 anions, which in oxides usually puts it 0.2 to 0.7 eV under the highest, and with nitrogen can put it further. Its conduction edge passes over up to as many empty levels that are spread over fewer than ten atoms.", "run_times": ["r²SCAN and HSE06 on the channel in our DFT code, 2 runs (3 to 12 atoms): 24 to 45 s each on 16 vCPUs (AMD EPYC, Intel Xeon).", "melt, quench and vibrations of the glass with PET-MAD, 6 runs (121 atoms): 2,527 to 3,013 s each on 4 vCPUs (AMD EPYC).", "r²SCAN relaxation of the glass in our DFT code, 6 runs (121 atoms): 102 to 208 s each on 16 vCPUs (AMD EPYC, Intel Xeon).", "levels of the glass in our DFT code, once with HSE06 and twice with dielectric-dependent PBE0, 6 runs (121 atoms): 276 to 430 s each on 16 vCPUs (AMD EPYC, Intel Xeon).", "melt and quench of the film with PET-MAD, 16 runs (144 atoms): 839 to 2,381 s each on 4 vCPUs (AMD EPYC, Intel Xeon).", "relaxation of the sheet on the film with PET-MAD and D3, 16 runs (180 atoms): 289 to 838 s each on 4 vCPUs (AMD EPYC, Intel Xeon).", "r²SCAN+rVV10 relaxation of the stack in our DFT code, 16 runs (180 atoms): 81 to 252 s each on 16 vCPUs (AMD EPYC, Intel Xeon)."]}